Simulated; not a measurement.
{"formula": "C16H12BrNO3", "space_group": "P-1", "property": "electric field gradients and quadrupole couplings", "method": {"name": "r²SCAN+rVV10", "program": "dft", "known_error": "In our tests on 74 crystals, 83 quadrupole couplings of various elements lay typically 10% from the measured ones, and within 25% four times in five, though small ones can be far off."}, "notes": ["The gradients are for atoms at rest. Vzz is the tensor's principal value of largest size. A coupling is the size of eQVzz/h, for the isotope's tabulated quadrupole moment Q (Stone, IAEA, INDC(NDS)-0833, 2021). A site's number counts its element's sites in the structure's order.", "Our tests had no ²H, and no ¹⁴N in a molecule. Where water or a CH₃, NH₃ or NH₄ group turns, a measured coupling is an average, and can be far smaller.", "The remaining notes are on the crystal's structure and ground state.", "In a crystal of molecules, the gap in r²SCAN+rVV10 was typically 35 to 45% narrower than by G₀W₀ in our tests."], "caution": "Some of these results are doubtful; see the notes after them.", "structure": {"cell": {"a": 6.955, "b": 7.633, "c": 13.038, "alpha": 99.51, "beta": 101.24, "gamma": 96.59}, "sites": [["C", "2i", 0.0172, 0.1052, 0.3265], ["C", "2i", 0.0412, 0.77, 0.0203], ["C", "2i", 0.072, 0.9554, 0.3669], ["C", "2i", 0.0702, 0.6819, 0.924], ["C", "2i", 0.078, 0.1649, 0.6171], ["C", "2i", 0.0928, 0.4127, 0.1513], ["C", "2i", 0.1455, 0.2354, 0.9558], ["C", "2i", 0.179, 0.8653, 0.6937], ["C", "2i", 0.2376, 0.4012, 0.5672], ["C", "2i", 0.276, 0.1379, 0.6366], ["C", "2i", 0.2838, 0.4173, 0.1315], ["C", "2i", 0.3075, 0.329, 0.0327], ["C", "2i", 0.3272, 0.9862, 0.673], ["C", "2i", 0.3969, 0.285, 0.602], ["C", "2i", 0.4229, 0.6079, 0.317], ["C", "2i", 0.4602, 0.51, 0.2142], ["H", "2i", 0.069, 0.6376, 0.4578], ["H", "2i", 0.0671, 0.4828, 0.2256], ["H", "2i", 0.1317, 0.2012, 0.3122], ["H", "2i", 0.164, 0.1679, 0.8792], ["H", "2i", 0.2169, 0.6836, 0.9076], ["H", "2i", 0.2265, 0.9396, 0.3891], ["H", "2i", 0.2171, 0.7462, 0.7231], ["H", "2i", 0.3151, 0.6986, 0.3], ["H", "2i", 0.3529, 0.5083, 0.3556], ["H", "2i", 0.4548, 0.3339, 0.0165], ["H", "2i", 0.4785, 0.9584, 0.6824], ["H", "2i", 0.46, 0.6929, 0.5115], ["O", "2i", 0.2676, 0.5372, 0.5292], ["O", "2i", 0.3706, 0.4965, 0.7982], ["O", "2i", 0.4594, 0.2103, 0.5088], ["N", "2i", 0.0607, 0.3228, 0.5764], ["Br", "2i", 0.2689, 0.8975, 0.1211]], "relaxed_in": "r²SCAN+rVV10", "starting_structure": "a measured one from the Crystallography Open Database"}, "values": {"sites": {"C1": {"Vzz_1e21_V_per_m2": 2.92, "asymmetry": 0.15}, "C2": {"Vzz_1e21_V_per_m2": -3.75, "asymmetry": 0.41}, "C3": {"Vzz_1e21_V_per_m2": 2.27, "asymmetry": 0.2}, "C4": {"Vzz_1e21_V_per_m2": 2.82, "asymmetry": 0.26}, "C5": {"Vzz_1e21_V_per_m2": -3.18, "asymmetry": 0.04}, "C6": {"Vzz_1e21_V_per_m2": 3.2, "asymmetry": 0.11}, "C7": {"Vzz_1e21_V_per_m2": 2.64, "asymmetry": 0.27}, "C8": {"Vzz_1e21_V_per_m2": 2.55, "asymmetry": 0.09}, "C9": {"Vzz_1e21_V_per_m2": 3.84, "asymmetry": 0.52}, "C10": {"Vzz_1e21_V_per_m2": 1.72, "asymmetry": 0.72}, "C11": {"Vzz_1e21_V_per_m2": 2.15, "asymmetry": 0.42}, "C12": {"Vzz_1e21_V_per_m2": 3.35, "asymmetry": 0.05}, "C13": {"Vzz_1e21_V_per_m2": 2.85, "asymmetry": 0.11}, "C14": {"Vzz_1e21_V_per_m2": 2.73, "asymmetry": 0.26}, "C15": {"Vzz_1e21_V_per_m2": 0.64, "asymmetry": 0.24}, "C16": {"Vzz_1e21_V_per_m2": 4.91, "asymmetry": 0.13}, "H1": {"Vzz_1e21_V_per_m2": 2.89, "asymmetry": 0.18, "isotope": "2H", "quadrupole_coupling_size_MHz": 0.2, "highest_NQR_line_MHz": 0.159}, "H2": {"Vzz_1e21_V_per_m2": 2.87, "asymmetry": 0.06, "isotope": "2H", "quadrupole_coupling_size_MHz": 0.198, "highest_NQR_line_MHz": 0.151}, "H3": {"Vzz_1e21_V_per_m2": 2.92, "asymmetry": 0.06, "isotope": "2H", "quadrupole_coupling_size_MHz": 0.202, "highest_NQR_line_MHz": 0.155}, "H4": {"Vzz_1e21_V_per_m2": 2.84, "asymmetry": 0.07, "isotope": "2H", "quadrupole_coupling_size_MHz": 0.196, "highest_NQR_line_MHz": 0.15}, "H5": {"Vzz_1e21_V_per_m2": 2.83, "asymmetry": 0.07, "isotope": "2H", "quadrupole_coupling_size_MHz": 0.196, "highest_NQR_line_MHz": 0.15}, "H6": {"Vzz_1e21_V_per_m2": 2.84, "asymmetry": 0.07, "isotope": "2H", "quadrupole_coupling_size_MHz": 0.197, "highest_NQR_line_MHz": 0.151}, "H7": {"Vzz_1e21_V_per_m2": 2.86, "asymmetry": 0.07, "isotope": "2H", "quadrupole_coupling_size_MHz": 0.197, "highest_NQR_line_MHz": 0.152}, "H8": {"Vzz_1e21_V_per_m2": 2.7, "asymmetry": 0.05, "isotope": "2H", "quadrupole_coupling_size_MHz": 0.187, "highest_NQR_line_MHz": 0.143}, "H9": {"Vzz_1e21_V_per_m2": 2.63, "asymmetry": 0.05, "isotope": "2H", "quadrupole_coupling_size_MHz": 0.182, "highest_NQR_line_MHz": 0.139}, "H10": {"Vzz_1e21_V_per_m2": 2.87, "asymmetry": 0.04, "isotope": "2H", "quadrupole_coupling_size_MHz": 0.198, "highest_NQR_line_MHz": 0.151}, "H11": {"Vzz_1e21_V_per_m2": 2.89, "asymmetry": 0.05, "isotope": "2H", "quadrupole_coupling_size_MHz": 0.2, "highest_NQR_line_MHz": 0.152}, "H12": {"Vzz_1e21_V_per_m2": 3.45, "asymmetry": 0.16, "isotope": "2H", "quadrupole_coupling_size_MHz": 0.238, "highest_NQR_line_MHz": 0.188}, "O1": {"Vzz_1e21_V_per_m2": -12.6, "asymmetry": 0.56, "isotope": "17O", "quadrupole_coupling_size_MHz": 7.8, "highest_NQR_line_MHz": 2.22}, "O2": {"Vzz_1e21_V_per_m2": -17.8, "asymmetry": 0.27, "isotope": "17O", "quadrupole_coupling_size_MHz": 11.0, "highest_NQR_line_MHz": 3.25}, "O3": {"Vzz_1e21_V_per_m2": 16.9, "asymmetry": 0.97, "isotope": "17O", "quadrupole_coupling_size_MHz": 10.5, "highest_NQR_line_MHz": 2.78}, "N": {"Vzz_1e21_V_per_m2": -6.05, "asymmetry": 0.3, "isotope": "14N", "quadrupole_coupling_size_MHz": 2.99, "highest_NQR_line_MHz": 2.47}, "Br": {"Vzz_1e21_V_per_m2": 73.1, "asymmetry": 0.12, "Vzz_axis": "towards a neighbouring C", "isotope": "79Br", "quadrupole_coupling_size_MHz": 546, "highest_NQR_line_MHz": 274}}}, "ground_state": {"method": "r²SCAN+rVV10", "program": "dft", "energy_above_hull_meV_per_atom": 248, "magnetic_order": "none"}, "notes_on_the_results": {"notes": ["By Löwdin's projections, Br's p orbital along the axis of Vzz holds 1.20 electrons, and the two across it 1.94 each on average. These counts move charge from anions to cations, so they compare only between sites with like neighbours, and to about 0.03 electron. In our tests such counts followed large changes of a gradient, but not always those of about 10%.", "Where the asymmetry is near 1, Vzz's sign and axis say little."]}, "run_times": {"this_property": ["r²SCAN+rVV10 single point with electric field gradients (66 atoms, 72 k-points): 34 s on 16 vCPUs (AMD EPYC).", "r²SCAN+rVV10 single point (66 atoms, 72 k-points): 52 s on 16 vCPUs (AMD EPYC).", "Together these used 23 vCPU-minutes."]}}